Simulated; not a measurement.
{"formula": "KGdGeS4", "space_group": "P2_1", "property": "electronic permittivity and Born charges", "method": {"name": "HSE06 perturbation theory, with the ions held, on the structure from r²SCAN+rVV10, in its magnetic order", "program": "dft", "known_error": "In our tests of HSE06 on 15 magnetic insulators, beside four in which it gave no value or didn't finish, the electronic permittivity was typically 6% from the measured one, and no crystal's mean error was much over 10%, except in two compounds of Eu, whose values were 20 and 51% too high."}, "notes": ["The indices and the reflectance, at normal incidence, hold well below the gap and above the vibrations, and the polarisability is by Clausius and Mossotti's relation. A single permittivity is a mean over directions, and the single index and the reflectance follow from the mean electronic permittivity. The principal indices are listed lowest first, and the birefringence is their spread.", "Tensors have x along a and y in the plane of a and b, and a Born tensor is that of the atom at its site's listed position, with a row for each direction of the field. An element's sites are numbered in the structure's order.", "The structure's stability wasn't tested in HSE06.", "The remaining notes are on the crystal's structure and ground state.", "The gap in r²SCAN+rVV10 is typically 20 to 30% too narrow, by our tests.", "r²SCAN+rVV10 can choose the wrong magnetic order, or give one to a crystal that really has none."], "caution": "The crystal's structure or ground state is in some doubt; see the notes after the results.", "structure": {"cell": {"a": 6.497, "b": 6.655, "c": 8.528, "beta": 107.82}, "sites": [["K", "2a", 0.2378, 0, 0.437], ["Gd", "2a", 0.2701, 0.0151, 0.9472], ["Ge", "2a", 0.2788, 0.4811, 0.1794], ["S", "2a", 0.0785, 0.4787, 0.3428], ["S", "2a", 0.0707, 0.4206, 0.9252], ["S", "2a", 0.4726, 0.7418, 0.7749], ["S", "2a", 0.4847, 0.7519, 0.2085]], "relaxed_in": "r²SCAN+rVV10", "starting_structure": "a calculated one from the Materials Project"}, "values": {"electronic_permittivity": 4.43, "refractive_index": 2.1, "principal_refractive_indices": [1.935, 2.158, 2.209], "birefringence": 0.274, "reflectance_below_the_gap": 0.127, "electronic_polarisability_Å3_per_formula_unit": 22.3, "electronic_permittivity_tensor": [[4.88, 0, -0.06], [0, 4.66, 0], [-0.06, 0, 3.75]], "born_charges_e": [{"site": "K", "mean": 1.37, "tensor": [[1.16, 0, -0.01], [-0.01, 1.19, 0], [-0.09, -0.02, 1.75]]}, {"site": "Gd", "mean": 3.39, "tensor": [[4.38, 0.01, -0.22], [0.01, 3.58, -0.07], [0.11, 0.17, 2.2]]}, {"site": "Ge", "mean": 2.34, "tensor": [[2.94, 0.05, 0.01], [0.01, 2.49, 0.37], [-0.29, 0.02, 1.58]]}, {"site": "S1", "mean": -1.73, "tensor": [[-2.34, 0.07, 0.12], [0.11, -1.11, 0.05], [0.27, 0.11, -1.75]]}, {"site": "S2", "mean": -1.82, "tensor": [[-2.24, 0.4, -0.2], [0.39, -1.83, -0.37], [-0.15, -0.18, -1.38]]}, {"site": "S3", "mean": -1.75, "tensor": [[-1.94, 0.09, 0.06], [-0.03, -2.1, 0.21], [0.05, 0.08, -1.23]]}, {"site": "S4", "mean": -1.79, "tensor": [[-1.97, 0.04, 0.23], [-0.08, -2.24, 0.31], [0.1, 0.2, -1.17]]}]}, "ground_state": {"method": "r²SCAN+rVV10", "program": "dft", "energy_above_hull_meV_per_atom": 0, "magnetic_order": "antiferromagnetic", "kind_of_order_is_decided_in_this_method": false}, "notes_on_the_results": {"notes": ["The remaining notes are on the crystal's structure and ground state.", "The magnetic order is undecided, since the lowest states are too close to rank with confidence.", "The gap depends on the order: in r²SCAN+rVV10 and on the same k-points, another state, with a net moment of 7.0 μB per formula unit, has a gap that is 0.08 eV narrower."]}, "run_times": {"this_property": ["HSE06 single point (14 atoms, 18 k-points, spin-polarised): 39 s on 16 vCPUs (AMD EPYC).", "HSE06 DFPT permittivity and Born charges with their ground state (14 atoms, 18 k-points, further k-points of its own for the field's response, spin-polarised): 25 min on 32 vCPUs (AMD EPYC).", "Together these used 14 vCPU-hours."]}}